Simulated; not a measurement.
{"formula": "Ti2Nb5Mo", "space_group": "I4/mmm", "property": "orbital make-up of the electronic states", "method": {"name": "r²SCAN, with Löwdin's projections of the states", "program": "our DFT code", "known_error": "In our tests on 61 crystals, our DFT code and VASP agreed within 0.05 eV on a centre and 1 point on a share nine times in ten, but another choice of orbitals often changes a share by 10 to 60% of itself, and typically moves a centre by 0.1 eV, or by 0.3 for an early metal's d and 0.7 for a metal's p."}, "notes": ["Our DFT code projects the states on free atoms' orbitals, made orthogonal by Löwdin's method, and our own script averages over energy, so counts and shares are approximate.", "A shell's centre is the mean energy of the middle 80% of its filled states, over all its element's atoms, and its marks are the means around their 10% and 90% points. Its count includes its share of the bonds, so a formally empty shell has one too.", "Energies are from the Fermi level, and states are counted down to −17 eV. A shell may have gaps between its marks, so its centre is a mean and needn't be a level. Weight in a distant band can pull a mark far out, and the centre too.", "Densities of states are of both spins, and are converged to about 5%, except beside narrow peaks and in dips. Those at the Fermi level are averaged over about 0.1 eV, so beside a steep edge they take in its tail.", "The rest of the states lies in shells that aren't named, such as most elements' outer s, or in no orbital, as between the atoms. Most metals' empty p shells aren't projected on, so their neighbours' counts and shares take in part of that weight."], "caution": "The crystal's structure or ground state is in some doubt; see the notes after the results.", "structure": {"cell": {"a": 4.615, "c": 13.117}, "sites": [["Ti", "4e", 0, 0, 0.2497], ["Nb", "2a", 0, 0, 0], ["Nb", "8g", 0, 0.5, 0.1202], ["Mo", "2b", 0, 0, 0.5]], "relaxed_in": "r²SCAN", "starting_structure": "a calculated one from the Alexandria database"}, "values": {"filled_shells": {"Ti 3d": {"electrons_per_atom": 2.8, "centre_eV": -1.16, "lower_mark_eV": -2.8, "upper_mark_eV": -0.2}, "Nb 4d": {"electrons_per_atom": 4.3, "centre_eV": -1.75, "lower_mark_eV": -3.4, "upper_mark_eV": -0.3}, "Mo 4d": {"electrons_per_atom": 5.3, "centre_eV": -1.99, "lower_mark_eV": -3.4, "upper_mark_eV": -0.5}}, "states_at_the_fermi_level_per_eV_per_atom": 1.39, "mean_states_per_eV_per_atom_in_ranges_from_the_fermi_level": {"−1.5 to 0 eV": 1.4, "−0.3 to 0 eV": 1.49, "0 to 0.3 eV": 1.28, "0 to 1.5 eV": 0.74}, "shares_at_the_fermi_level_percent": {"Nb 4d": 52, "Ti 3d": 28, "Mo 4d": 7, "the rest": 13}, "states_at_the_fermi_level_per_eV_per_atom_of_its_element": {"Ti 3d": 1.53, "Nb 4d": 1.15, "Mo 4d": 0.82}}, "ground_state": {"method": "r²SCAN", "program": "our DFT code", "energy_above_hull_meV_per_atom": 48, "magnetic_order": "antiferromagnetic"}, "notes_on_the_results": {"notes": ["Within 1.5 eV of the Fermi level the density of states, per eV and atom and averaged over about 0.1 eV, is highest (1.55) at −1.35 eV. Within 1.5 eV of the Fermi level it is lowest (0.39) at +1.25 eV.", "The remaining notes are on the crystal's structure and ground state.", "DFT often gives a metal weak moments that the real one lacks, so this one's may not be real."]}, "run_times": {"this_property": ["Our DFT code, r²SCAN single point with density of states, 2 runs (16 atoms, 980-point k-mesh for the density of states, spin-polarised): 42 s (192 k-points) and 79 s (576 k-points) on 16 vCPUs (AMD EPYC)."]}}